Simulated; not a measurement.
{"material": "amorphous Co₅₂Fe₃₃B₁₅", "nominal_atomic_percent": {"B": 15.0, "Co": 52.0, "Fe": 33.0}, "how_its_cells_were_made": "The learned potential PET-OMat-S 1.0 cooled 4 melts of about 100 atoms (starting temperature 2500 to 2700 K) at 70 to 74 K/ps, with its pressure corrected to DFT's, to 45% of their starting temperature, and then to 300 K in a few ps. VASP, in r²SCAN at one k-point, with collinear spin from a ferromagnetic start, then relaxed each glass's atoms and volume at 0 K. So fast a quench leaves more disorder than a real glass has, and the composition may really crystallise or unmix.", "cell": "Number 1 of 4. One cell's values scatter about the glass's.", "atoms_in_the_cell": {"B": 15, "Co": 51, "Fe": 32}, "structure": {"method": "A learned potential's quench, relaxed in r²SCAN by VASP.", "cubic_cell_side_angstrom": 10.076, "positions_angstrom": {"B": [[5.5, 8.33, 3.85], [7.69, 3.34, 8.61], [8.11, 6.46, 1.26], [5.81, 7.27, 5.37], [3.36, 4.78, 7.34], [8.5, 6.71, 6.98], [1.55, 4.54, 2.27], [6.57, 6.39, 2.21], [4.04, 4.79, 4.46], [2.79, 8.2, 8.81], [5.82, 7.3, 8.79], [0.75, 8.44, 0.96], [0.72, 8.84, 6.53], [1.91, 7.4, 0.1], [5.77, 1.04, 5.31]], "Co": [[2.3, 3.88, 8.93], [7.85, 3.87, 4.44], [5.81, 0.35, 3.32], [0.45, 6.82, 6.96], [6.96, 8.91, 9.39], [7.11, 4.41, 2.01], [5.42, 2.2, 1.56], [8.96, 0.4, 9.36], [2.4, 6.27, 8.37], [7.15, 8.97, 4.89], [3.25, 3.24, 0.83], [0.39, 5.47, 8.99], [8.29, 1.7, 7.52], [3.33, 1.04, 2.01], [6.91, 8.41, 2.28], [9.99, 2.95, 8.57], [1.39, 0.11, 3.38], [6.39, 6.33, 0.29], [1.31, 2.36, 2.21], [7.67, 1.39, 5.02], [7.33, 0.44, 1.1], [2.48, 5.54, 0.67], [1.55, 8.06, 4.69], [8.42, 4.79, 10.0], [0.67, 3.85, 0.59], [4.63, 3.27, 8.04], [3.97, 7.15, 4.63], [0.68, 6.2, 3.52], [9.5, 2.79, 5.88], [6.13, 3.7, 9.93], [5.07, 4.95, 6.12], [4.75, 7.3, 2.27], [9.78, 0.05, 5.18], [8.46, 10.05, 3.13], [9.61, 5.29, 5.28], [3.36, 3.37, 5.71], [1.25, 4.08, 4.25], [9.62, 2.03, 3.63], [8.47, 7.0, 8.97], [8.8, 8.47, 0.81], [2.31, 10.07, 5.73], [3.01, 5.61, 3.06], [6.76, 7.75, 7.1], [5.07, 9.7, 0.96], [2.52, 10.04, 8.09], [2.63, 8.03, 6.78], [8.84, 9.0, 7.39], [8.79, 4.72, 7.43], [5.78, 5.59, 3.84], [4.44, 5.25, 9.2], [3.58, 9.22, 3.41]], "Fe": [[1.48, 1.98, 5.04], [1.12, 4.29, 6.85], [7.49, 2.19, 2.69], [6.63, 3.1, 6.61], [6.36, 1.4, 9.12], [4.75, 9.2, 8.51], [4.11, 7.38, 0.06], [8.26, 6.31, 3.41], [6.72, 0.11, 7.02], [4.54, 1.21, 7.01], [5.6, 3.06, 4.16], [0.61, 8.44, 8.87], [0.05, 0.4, 1.38], [4.74, 9.17, 5.75], [3.95, 1.42, 9.57], [9.43, 4.19, 2.56], [2.62, 9.44, 0.48], [9.94, 8.31, 2.92], [3.84, 1.24, 4.53], [8.59, 2.48, 0.47], [1.4, 1.54, 9.8], [3.34, 3.22, 3.21], [4.81, 4.91, 1.56], [0.13, 6.36, 1.14], [7.26, 5.83, 5.64], [4.52, 6.86, 7.25], [6.64, 5.32, 8.09], [2.3, 7.68, 2.23], [0.38, 0.73, 7.41], [2.44, 5.8, 5.67], [9.15, 7.77, 5.22], [2.32, 2.17, 7.43]]}}, "density": {"method": "The volume that VASP's r²SCAN gave after the learned potential's quench.", "known_error": "Against 31 measured amorphous metals it was 3% high on average, and its root-mean-square error in a change was 9%.", "g_per_cm3": 8.04}}